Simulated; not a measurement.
{"formula": "CuInGeSe4", "space_group": "I-4", "property": "electric field gradients and quadrupole couplings", "method": {"name": "r²SCAN+rVV10", "program": "dft", "known_error": "In our tests on 74 crystals, 83 quadrupole couplings of various elements lay typically 10% from the measured ones, and within 25% four times in five, though small ones can be far off."}, "notes": ["The gradients are for atoms at rest. Vzz is the tensor's principal value of largest size. A coupling is the size of eQVzz/h, for the isotope's tabulated quadrupole moment Q (Stone, IAEA, INDC(NDS)-0833, 2021).", "Spin–orbit coupling is left out, which can move the gradients at and beside In. In our tests it moved some heavy elements' by next to nothing, and Bi's in Bi₂Se₃ by over half.", "The remaining notes are on the crystal's structure and ground state.", "r²SCAN+rVV10 puts Cu's and Ag's filled d levels too high, so such a compound's gap is typically 0.6 to 1.1 eV too narrow, and can close."], "caution": "Some of these results are doubtful; see the notes after them.", "structure": {"cell": {"a": 5.744, "c": 10.655}, "sites": [["Cu", "2a", 0, 0, 0], ["In", "2b", 0, 0, 0.5], ["Ge", "2c", 0, 0.5, 0.25], ["Se", "8g", 0.2372, 0.232, 0.137]], "relaxed_in": "r²SCAN+rVV10", "starting_structure": "a calculated one from the Materials Project"}, "values": {"sites": {"Cu": {"Vzz_1e21_V_per_m2": 0.105, "asymmetry": 0.0, "Vzz_axis": "along c", "isotope": "63Cu", "quadrupole_coupling_size_MHz": 0.558, "highest_NQR_line_MHz": 0.279}, "In": {"Vzz_1e21_V_per_m2": 0.56, "asymmetry": 0.0, "isotope": "115In", "quadrupole_coupling_size_MHz": 10.5, "highest_NQR_line_MHz": 1.75}, "Ge": {"Vzz_1e21_V_per_m2": 0.79, "asymmetry": 0.0, "isotope": "73Ge", "quadrupole_coupling_size_MHz": 3.73, "highest_NQR_line_MHz": 0.621}, "Se": {"Vzz_1e21_V_per_m2": -27.8, "asymmetry": 0.88}}}, "ground_state": {"method": "r²SCAN+rVV10", "program": "dft", "energy_above_hull_meV_per_atom": 0, "magnetic_order": "none"}, "notes_on_the_results": {"notes": ["By Löwdin's projections, Cu's d orbitals hold 9.80 electrons, and dxy + dx²−y² − (dxz + dyz)/2 − dz² is +0.01, with z along the axis of Vzz. These counts move charge from anions to cations, so they compare only between sites with like neighbours, and to about 0.03 electron. A positive imbalance makes Vzz more positive, but uneven p orbitals, which aren't counted, often outweigh it.", "Where the asymmetry is near 1, Vzz's sign and axis say little."]}, "run_times": {"this_property": ["r²SCAN+rVV10 single point with electric field gradients (7 atoms, 245 k-points): 23 s on 4 vCPUs (AMD EPYC).", "r²SCAN+rVV10 single point (7 atoms, 245 k-points): 27 s on 4 vCPUs (AMD EPYC).", "Together these used 3.3 vCPU-minutes."]}}